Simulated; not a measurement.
{"series": "Responses to fields and strains: Hf0.5Zr0.5O2 with n Ba on cation sites and n anion vacancies, in a cell of 32 formula units, stress-free", "what_changes": "the number n", "about": "These values are gathered from the members' own records, and the series may have further members that aren't given here. A pair of members is compared in the methods that have both. The methods disagree on it if two put it in opposite orders, each by more than any stated margin, and it's otherwise too close to tell if one is within that margin. Signs are counted likewise. A percentage is null where the mean size is within the margin. Agreement between methods doesn't show that they're right.", "quantities": [{"quantity": "the polar phase's mean static permittivity", "methods_and_checks": ["DFT, for one domain at 0 K, from structures that the learned potential PET-MAD proposed. Each functional has its own relaxations. Against measurements, the static permittivity of stress-free cells in r²SCAN+rVV10 had errors of −31 to +145% (8 values) in HfO2 and its alloys and −11 to +27% (6 values) in ZrO2 and its alloys."], "members": [{"member": "n = 0 (Hf16Zr16O64)", "r²SCAN+rVV10": 22.9, "r²SCAN": 23.6, "PBEsol": 24.2, "LDA": 22.7, "HSE06": 22.7}, {"member": "n = 1 (Zr16Hf15BaO63)", "r²SCAN+rVV10": 23.3, "r²SCAN": 24.1, "PBEsol": 24.7, "LDA": 23.2, "HSE06": 23.3}, {"member": "n = 2 (Hf15Zr15Ba2O62)", "r²SCAN+rVV10": 23.5, "r²SCAN": 24.4, "PBEsol": 25.0, "LDA": 23.3, "HSE06": 24.0}, {"member": "n = 3 (Zr15Hf14Ba3O61)", "note": "Its own record lists a doubt. Of two searches for the stress-free polar phase, before any neutral vacancy was added, the less distorted cell was kept, which lay 16% of the way to another phase or variant. The other, at 28%, was 10 meV per formula unit lower in r²SCAN+rVV10.", "r²SCAN+rVV10": 26.2, "PBEsol": 30.0, "LDA": 29.1}], "agreement": {"margin": 0.3, "all methods": {"on_each_member's_sign": {"agree": 4, "disagree": 0}, "on_each_pair's_order": {"agree": 5, "disagree": 0, "too_close_to_tell": 1}}, "PBEsol against r²SCAN+rVV10": {"on_each_member's_sign": {"agree": 4, "disagree": 0}, "on_each_pair's_order": {"agree": 5, "disagree": 0, "too_close_to_tell": 1}, "mean_difference": 2.0, "mean_absolute_difference_as_percent_of_the_mean_size": 8.3, "mean_absolute_difference_in_changes_between_members_as_percent_of_their_mean_size": 75.2}, "LDA against r²SCAN+rVV10": {"on_each_member's_sign": {"agree": 4, "disagree": 0}, "on_each_pair's_order": {"agree": 5, "disagree": 0, "too_close_to_tell": 1}, "mean_difference": 0.6, "mean_absolute_difference_as_percent_of_the_mean_size": 3.5, "mean_absolute_difference_in_changes_between_members_as_percent_of_their_mean_size": 93.1}, "r²SCAN against r²SCAN+rVV10": {"on_each_member's_sign": {"agree": 3, "disagree": 0}, "on_each_pair's_order": {"agree": 2, "disagree": 0, "too_close_to_tell": 1}, "mean_difference": 0.8, "mean_absolute_difference_as_percent_of_the_mean_size": 3.4, "mean_absolute_difference_in_changes_between_members_as_percent_of_their_mean_size": 33.3}, "HSE06 against r²SCAN+rVV10": {"on_each_member's_sign": {"agree": 3, "disagree": 0}, "on_each_pair's_order": {"agree": 2, "disagree": 0, "too_close_to_tell": 1}, "mean_difference": 0.1, "mean_absolute_difference_as_percent_of_the_mean_size": 1.0, "mean_absolute_difference_in_changes_between_members_as_percent_of_their_mean_size": 116.7}}}, {"quantity": "the polar phase's e33, in C/m²", "methods_and_checks": ["DFT, for one domain at 0 K, from structures that the learned potential PET-MAD proposed. Each functional has its own relaxations. Signs are for an axis along the polarisation, as counted from the fluorite structure. This quantity wasn't checked against measurements in HfO2 or ZrO2."], "members": [{"member": "n = 0 (Hf16Zr16O64)", "r²SCAN+rVV10": -1.52, "r²SCAN": -1.37, "PBEsol": -1.44, "LDA": -1.61, "HSE06": -1.35}, {"member": "n = 1 (Zr16Hf15BaO63)", "r²SCAN+rVV10": -1.51, "r²SCAN": -1.35, "PBEsol": -1.43, "LDA": -1.65, "HSE06": -1.32}, {"member": "n = 2 (Hf15Zr15Ba2O62)", "r²SCAN": -1.4, "PBEsol": -1.52, "LDA": -1.76, "HSE06": -1.4}, {"member": "n = 3 (Zr15Hf14Ba3O61)", "note": "Its own record lists a doubt. Of two searches for the stress-free polar phase, before any neutral vacancy was added, the less distorted cell was kept, which lay 16% of the way to another phase or variant. The other, at 28%, was 10 meV per formula unit lower in r²SCAN+rVV10.", "PBEsol": -2.19, "LDA": -2.55}]}, {"quantity": "the polar phase's d33 with its plane clamped, in pm/V", "methods_and_checks": ["DFT, for one domain at 0 K, from structures that the learned potential PET-MAD proposed. Each functional has its own relaxations. Signs are for an axis along the polarisation, as counted from the fluorite structure. This quantity wasn't checked against measurements in HfO2 or ZrO2."], "members": [{"member": "n = 0 (Hf16Zr16O64)", "r²SCAN+rVV10": -3.88, "r²SCAN": -3.48, "PBEsol": -3.82, "LDA": -4.16, "HSE06": -3.32}, {"member": "n = 1 (Zr16Hf15BaO63)", "r²SCAN+rVV10": -4.17, "r²SCAN": -3.69, "PBEsol": -4.08, "LDA": -4.59, "HSE06": -3.5}, {"member": "n = 2 (Hf15Zr15Ba2O62)", "r²SCAN": -4.3, "PBEsol": -4.84, "LDA": -5.43, "HSE06": -4.27}, {"member": "n = 3 (Zr15Hf14Ba3O61)", "note": "Its own record lists a doubt. Of two searches for the stress-free polar phase, before any neutral vacancy was added, the less distorted cell was kept, which lay 16% of the way to another phase or variant. The other, at 28%, was 10 meV per formula unit lower in r²SCAN+rVV10.", "PBEsol": -8.01, "LDA": -8.57}]}, {"quantity": "the tetragonal phase's mean static permittivity", "methods_and_checks": ["DFT, for one domain at 0 K, from structures that the learned potential PET-MAD proposed. Each functional has its own relaxations. Against measurements, the static permittivity of stress-free cells in r²SCAN+rVV10 had errors of −31 to +145% (8 values) in HfO2 and its alloys and −11 to +27% (6 values) in ZrO2 and its alloys."], "members": [{"member": "n = 0 (Hf16Zr16O64)", "r²SCAN+rVV10": 60.2, "r²SCAN": 77.3, "PBEsol": 63.4, "LDA": 46.2, "HSE06": 62.9}, {"member": "n = 1 (Zr16Hf15BaO63)", "note": "In every method the tetragonal cell has distorted with the cell's own period, and only 44 to 55% of the Hf and Zr that could have eight bonds keep them. That can halve its permittivity.", "r²SCAN+rVV10": 31.7, "r²SCAN": 33.1, "PBEsol": 33.4, "LDA": 30.1, "HSE06": 31.3}, {"member": "n = 2 (Hf15Zr15Ba2O62)", "note": "In every method the tetragonal cell has distorted with the cell's own period, and only 31 to 40% of the Hf and Zr that could have eight bonds keep them. That can halve its permittivity. The tetragonal phase's ions don't respond linearly to fields of ±1 MV/cm in r²SCAN+rVV10, so its linear values may hold only for much smaller ones.", "r²SCAN+rVV10": 39.4, "r²SCAN": 30.4, "PBEsol": 31.7, "LDA": 30.7, "HSE06": 28.3}, {"member": "n = 3 (Zr15Hf14Ba3O61)", "note": "In every method the tetragonal cell has distorted with the cell's own period, and only 28 to 55% of the Hf and Zr that could have eight bonds keep them. That can halve its permittivity.", "r²SCAN+rVV10": 29.6, "r²SCAN": 33.1, "PBEsol": 32.0, "LDA": 29.2, "HSE06": 29.5}], "agreement": {"margin": 0.5, "all methods": {"on_each_member's_sign": {"agree": 4, "disagree": 0}, "on_each_pair's_order": {"agree": 3, "disagree": 2, "too_close_to_tell": 1}}, "r²SCAN against r²SCAN+rVV10": {"on_each_member's_sign": {"agree": 4, "disagree": 0}, "on_each_pair's_order": {"agree": 3, "disagree": 2, "too_close_to_tell": 1}, "mean_difference": 3.25, "mean_absolute_difference_as_percent_of_the_mean_size": 19.3, "mean_absolute_difference_in_changes_between_members_as_percent_of_their_mean_size": 80.8}, "PBEsol against r²SCAN+rVV10": {"on_each_member's_sign": {"agree": 4, "disagree": 0}, "on_each_pair's_order": {"agree": 4, "disagree": 1, "too_close_to_tell": 1}, "mean_difference": -0.1, "mean_absolute_difference_as_percent_of_the_mean_size": 9.3, "mean_absolute_difference_in_changes_between_members_as_percent_of_their_mean_size": 33.6}, "LDA against r²SCAN+rVV10": {"on_each_member's_sign": {"agree": 4, "disagree": 0}, "on_each_pair's_order": {"agree": 6, "disagree": 0}, "mean_difference": -6.17, "mean_absolute_difference_as_percent_of_the_mean_size": 15.4, "mean_absolute_difference_in_changes_between_members_as_percent_of_their_mean_size": 48.1}, "HSE06 against r²SCAN+rVV10": {"on_each_member's_sign": {"agree": 4, "disagree": 0}, "on_each_pair's_order": {"agree": 4, "disagree": 2}, "mean_difference": -2.23, "mean_absolute_difference_as_percent_of_the_mean_size": 8.9, "mean_absolute_difference_in_changes_between_members_as_percent_of_their_mean_size": 41.9}}}, {"quantity": "the monoclinic phase's mean static permittivity", "methods_and_checks": ["DFT, for one domain at 0 K, from structures that the learned potential PET-MAD proposed. Each functional has its own relaxations. Against measurements, the static permittivity of stress-free cells in r²SCAN+rVV10 had errors of −31 to +145% (8 values) in HfO2 and its alloys and −11 to +27% (6 values) in ZrO2 and its alloys."], "members": [{"member": "n = 0 (Hf16Zr16O64)", "r²SCAN+rVV10": 18.5, "r²SCAN": 18.8, "PBEsol": 19.4, "LDA": 18.5, "HSE06": 18.1}, {"member": "n = 1 (Zr16Hf15BaO63)", "r²SCAN+rVV10": 18.9, "r²SCAN": 19.3, "PBEsol": 19.8, "LDA": 18.8, "HSE06": 18.6}, {"member": "n = 2 (Hf15Zr15Ba2O62)", "r²SCAN+rVV10": 19.0, "r²SCAN": 19.5, "PBEsol": 20.0, "LDA": 18.8, "HSE06": 18.9}, {"member": "n = 3 (Zr15Hf14Ba3O61)", "r²SCAN+rVV10": 19.8, "r²SCAN": 20.4, "PBEsol": 20.8, "LDA": 19.6, "HSE06": 19.7}], "agreement": {"margin": 0.2, "all methods": {"on_each_member's_sign": {"agree": 4, "disagree": 0}, "on_each_pair's_order": {"agree": 5, "disagree": 0, "too_close_to_tell": 1}}, "r²SCAN against r²SCAN+rVV10": {"on_each_member's_sign": {"agree": 4, "disagree": 0}, "on_each_pair's_order": {"agree": 5, "disagree": 0, "too_close_to_tell": 1}, "mean_difference": 0.45, "mean_absolute_difference_as_percent_of_the_mean_size": 2.4, "mean_absolute_difference_in_changes_between_members_as_percent_of_their_mean_size": 25.0}, "PBEsol against r²SCAN+rVV10": {"on_each_member's_sign": {"agree": 4, "disagree": 0}, "on_each_pair's_order": {"agree": 5, "disagree": 0, "too_close_to_tell": 1}, "mean_difference": 0.95, "mean_absolute_difference_as_percent_of_the_mean_size": 5.0, "mean_absolute_difference_in_changes_between_members_as_percent_of_their_mean_size": 10.0}, "LDA against r²SCAN+rVV10": {"on_each_member's_sign": {"agree": 4, "disagree": 0}, "on_each_pair's_order": {"agree": 5, "disagree": 0, "too_close_to_tell": 1}, "mean_difference": -0.125, "mean_absolute_difference_as_percent_of_the_mean_size": 0.7, "mean_absolute_difference_in_changes_between_members_as_percent_of_their_mean_size": 17.5}, "HSE06 against r²SCAN+rVV10": {"on_each_member's_sign": {"agree": 4, "disagree": 0}, "on_each_pair's_order": {"agree": 5, "disagree": 0, "too_close_to_tell": 1}, "mean_difference": -0.225, "mean_absolute_difference_as_percent_of_the_mean_size": 1.2, "mean_absolute_difference_in_changes_between_members_as_percent_of_their_mean_size": 27.5}}}]}